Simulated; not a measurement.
{"series": "Si on N in GaN", "what_changes": "the dopant's concentration, and with it the shape of its ordered array", "about": "These values are gathered from the members' own records, and the series may have further members that aren't given here. A pair of members is compared in the methods that have both. The methods disagree on it if two put it in opposite orders, each by more than any stated margin, and it's otherwise too close to tell if one is within that margin. Signs are counted likewise. A percentage is null where the mean size is within the margin. Agreement between methods doesn't show that they're right.", "quantities": [{"quantity": "free electrons for each dopant, with holes negative", "methods_and_checks": ["Plane-wave PAW calculations in VASP 6.6.1 (our patched build) of ordered supercells with the undoped lattice, on r²SCAN's structures (with rVV10 in a layered host), with no spin–orbit coupling. Our own script unfolds their bands onto the host's."], "members": [{"member": "1.39% of the N sites (6.1×10²⁰ cm⁻³)", "note": "In r²SCAN, TASK and LAK it has a moment. In r²SCAN and LAK a band edge isn't well defined.", "r²SCAN": 0.0, "TASK": 0.0, "LAK": 0.0}, {"member": "2.08% of the N sites (9.2×10²⁰ cm⁻³)", "note": "In r²SCAN, TASK and LAK it has a moment. In r²SCAN, TASK and LAK a band edge isn't well defined.", "r²SCAN": 0.0, "TASK": 0.0, "LAK": 0.0}, {"member": "2.78% of the N sites (1.2×10²¹ cm⁻³)", "note": "In HSE06, r²SCAN, TASK and LAK it has a moment. In HSE06, r²SCAN, TASK and LAK a band edge isn't well defined.", "HSE06": 0.0, "r²SCAN": 0.0, "TASK": 0.0, "LAK": 0.0}, {"member": "6.25% of the N sites (2.7×10²¹ cm⁻³)", "note": "In HSE06 it has a moment. In HSE06, r²SCAN, TASK and LAK a band edge isn't well defined.", "HSE06": 0.0, "r²SCAN": 0.0, "TASK": 0.0, "LAK": 0.0}], "agreement": {"margin": 0.15, "all methods": {"on_each_member's_sign": {"agree": 0, "disagree": 0, "too_close_to_tell": 4}, "on_each_pair's_order": {"agree": 0, "disagree": 0, "too_close_to_tell": 6}}, "TASK against r²SCAN": {"on_each_member's_sign": {"agree": 0, "disagree": 0, "too_close_to_tell": 4}, "on_each_pair's_order": {"agree": 0, "disagree": 0, "too_close_to_tell": 6}, "mean_difference": 0.0, "mean_absolute_difference_as_percent_of_the_mean_size": null, "mean_absolute_difference_in_changes_between_members_as_percent_of_their_mean_size": null}, "LAK against r²SCAN": {"on_each_member's_sign": {"agree": 0, "disagree": 0, "too_close_to_tell": 4}, "on_each_pair's_order": {"agree": 0, "disagree": 0, "too_close_to_tell": 6}, "mean_difference": 0.0, "mean_absolute_difference_as_percent_of_the_mean_size": null, "mean_absolute_difference_in_changes_between_members_as_percent_of_their_mean_size": null}, "HSE06 against r²SCAN": {"on_each_member's_sign": {"agree": 0, "disagree": 0, "too_close_to_tell": 2}, "on_each_pair's_order": {"agree": 0, "disagree": 0, "too_close_to_tell": 1}, "mean_difference": 0.0, "mean_absolute_difference_as_percent_of_the_mean_size": null, "mean_absolute_difference_in_changes_between_members_as_percent_of_their_mean_size": null}}}, {"quantity": "the lattice's mean linear strain over the dopants' density, in Å³", "methods_and_checks": ["r²SCAN in VASP 6.6.1 (our patched build): the stress of an ordered supercell, relaxed at the undoped lattice, over the host's stiffness. Against measured lattices, for 17 dopants in Si, Ge, diamond, GaAs, GaSb and two oxides, the median error in the strain over the dopants' density was 0.25 Å³, or 9%, with every sign right, which passed our check. In those oxides, Nb's in SrTiO₃ was 1% too large, and Sn's in In₂O₃ 37% too small. It has no layered host."], "members": [{"member": "1.39% of the N sites (6.1×10²⁰ cm⁻³)", "note": "In r²SCAN, TASK and LAK it has a moment. In r²SCAN and LAK a band edge isn't well defined.", "r²SCAN": 5.68}, {"member": "2.08% of the N sites (9.2×10²⁰ cm⁻³)", "note": "In r²SCAN, TASK and LAK it has a moment. In r²SCAN, TASK and LAK a band edge isn't well defined.", "r²SCAN": 5.64}, {"member": "2.78% of the N sites (1.2×10²¹ cm⁻³)", "note": "In HSE06, r²SCAN, TASK and LAK it has a moment. In HSE06, r²SCAN, TASK and LAK a band edge isn't well defined.", "r²SCAN": 5.66}, {"member": "6.25% of the N sites (2.7×10²¹ cm⁻³)", "note": "In HSE06 it has a moment. In HSE06, r²SCAN, TASK and LAK a band edge isn't well defined.", "r²SCAN": 5.66}]}]}